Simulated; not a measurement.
{"formula": "C17H18OS2", "space_group": "Iba2", "property": "relaxed structure and formation energy", "method": {"name": "r²SCAN+rVV10", "program": "dft", "known_error": "On molecular and organic crystals with hydrogen in our tests, none with a Hubbard U, it put 14 formation energies 0.1 eV per atom below their measured enthalpies, and made volumes 5% too small, on average. Its competing phases and elements may have used any of our builds. Put on one zero, their energies agreed within 0.13 meV per atom in nine of ten, but about one magnetic run in fifty ended in another state."}, "notes": ["The hull is built from a list of measured and predicted phases of these elements, in the same method. Most of those were relaxed by a learned potential and then loosely by DFT, which in a few left the potential's cell as it was.", "The formation energy leaves out zero-point energy, which matters with so much hydrogen.", "The cohesive energy is relative to free atoms, and not to free molecules.", "An organic compound can lie far above the hull and still keep, since its bonds change only over high barriers.", "The groups are judged by their atoms' distances, and leave out bonds to metals.", "A label such as C1 counts that element's sites, in the structure's order.", "The formation energy is relative to graphite, H₂ molecules, O₂ molecules and orthorhombic S₈.", "Our list of phases has no other structure of this formula, so none was compared.", "In a crystal of molecules, the gap in r²SCAN+rVV10 was typically 35 to 45% narrower than by G₀W₀ in our tests."], "values": {"formation_energy_eV_per_atom": -0.073, "energy_above_hull_meV_per_atom": 147, "cohesive_energy_eV_per_atom": 4.86, "band_gap_eV": 3.29, "gap_is_direct": true, "least_direct_gap_eV": 3.29, "density_g_per_cm3": 1.33, "volume_Å3_per_atom": 9.95, "magnetic_order": "none", "covalent_groups_of_non_metals_per_formula_unit": {"C17H18OS2": 1}, "dimensions_of_bonding": 0, "is_polar": true, "nearest_neighbours_Å": {"C–H": 1.08, "C–O": 1.22, "C–C": 1.39, "C–S": 1.78}, "neighbours": {"C1": "1 O at 1.22 Å and 2 C at 1.51 Å", "C2": "1 H at 1.09 Å, 2 C at 1.51 Å (C–C–C 114°) and 1 S at 1.85 Å", "C3, C4, C6, C7 and C9": "1 H at 1.08 to 1.09 Å and 2 C at 1.39 to 1.40 Å (C–C–C 120°)", "C5": "3 H at 1.09 Å and 1 C at 1.51 Å", "C8": "2 C at 1.40 Å (120° apart) and 1 S at 1.78 Å", "H1, H2, H3, H4, H5, H6, H7, H8 and H9": "1 C at 1.08 to 1.09 Å", "O": "1 C at 1.22 Å", "S": "2 C at 1.78 and 1.85 Å (102° apart)"}, "lowest_mixture_of_other_formulas": [{"formula": "CH4", "space_group": "I-43m", "share_of_atoms": 0.526, "formation_energy_eV_per_atom": -0.258, "structure_is_from": "the Materials Project"}, {"formula": "C", "share_of_atoms": 0.342}, {"formula": "H2O", "space_group": "R-3", "share_of_atoms": 0.079, "formation_energy_eV_per_atom": -1.067, "structure_is_from": "the Materials Project"}, {"formula": "S", "share_of_atoms": 0.053}], "energy_above_that_mixture_meV_per_atom": 147}, "structure": {"cell": {"a": 8.242, "b": 18.806, "c": 9.752}, "sites": [["C", "4a", 0, 0, 0], ["C", "8c", 0.0258, 0.0676, 0.0803], ["C", "8c", 0.0727, 0.4029, 0.7712], ["C", "8c", 0.0817, 0.3317, 0.7331], ["C", "8c", 0.1154, 0.1248, 0.0028], ["C", "8c", 0.1478, 0.4262, 0.8907], ["C", "8c", 0.1686, 0.2838, 0.8132], ["C", "8c", 0.2329, 0.378, 0.9727], ["C", "8c", 0.2561, 0.1932, 0.4328], ["H", "8c", 0.0062, 0.4402, 0.7078], ["H", "8c", 0.0216, 0.3139, 0.6403], ["H", "8c", 0.0557, 0.1363, 0.9056], ["H", "8c", 0.0802, 0.0558, 0.1798], ["H", "8c", 0.122, 0.1732, 0.0638], ["H", "8c", 0.1419, 0.4816, 0.9204], ["H", "8c", 0.1778, 0.2285, 0.7824], ["H", "8c", 0.1887, 0.2303, 0.496], ["H", "8c", 0.2391, 0.1072, 0.9797], ["O", "4a", 0, 0, 0.375], ["S", "8c", 0.182, 0.0938, 0.6309]], "relaxed_in": "r²SCAN+rVV10", "before_relaxation": {"source": "a measured one from the Crystallography Open Database", "space_group": "Iba2", "cell": {"a": 8.245, "b": 19.127, "c": 10.046}, "sites": [["C", "4a", 0, 0, 0], ["C", "8c", 0.0293, 0.0657, 0.078], ["C", "8c", 0.0696, 0.3997, 0.789], ["C", "8c", 0.0819, 0.3323, 0.7482], ["C", "8c", 0.1273, 0.1215, 0.0021], ["C", "8c", 0.1465, 0.4226, 0.9015], ["C", "8c", 0.1747, 0.2848, 0.8191], ["C", "8c", 0.2393, 0.3753, 0.9766], ["C", "8c", 0.2495, 0.1918, 0.4352], ["H", "8c", 0.0064, 0.4316, 0.7385], ["H", "8c", 0.0262, 0.3175, 0.6704], ["H", "8c", 0.0764, 0.1303, 0.9156], ["H", "8c", 0.0913, 0.053, 0.16], ["H", "8c", 0.1294, 0.1649, 0.0539], ["H", "8c", 0.1372, 0.47, 0.9286], ["H", "8c", 0.1865, 0.2379, 0.7897], ["H", "8c", 0.1883, 0.224, 0.4867], ["H", "8c", 0.2384, 0.1048, 0.9886], ["O", "4a", 0, 0, 0.3788], ["S", "8c", 0.1722, 0.0967, 0.6297]]}}, "measured": ["Measured at 173 K: a = 8.245 Å, b = 19.127 Å and c = 10.046 Å (Crundwell et al., Acta Crystallographica C, 1999; COD 2008837). The relaxed volume is 4.6% smaller. In the measured cell, the relaxed fractional coordinates put every atom but H within 0.15 Å of its measured place, and every H within 0.31 Å. A measured place of H is often rough, above all where it was found with X-rays, which hardly see H and put it too near the atom that it is bonded to."], "notes_on_the_results": {"notes": ["DFT reaches this structure both by itself and after a learned potential has taken the relaxation's first steps. No distortion of lower symmetry was looked for, except any that an order of spins or orbitals brings, so the crystal may be unstable against one.", "The strongest bonds, judged by their lengths, form separate C₁₇H₁₈OS₂ groups, and the shortest contact between those is H–H at 2.25 Å. Between atoms other than H it is C–O at 3.15 Å.", "No moments survive from a start with parallel spins.", "The band gap is direct, at a point near k = (0.46, 0, 0). The valence bands are as high at a point near k = (0.4, 0.89, 0), to within 0.01 eV. Here k is in the reciprocal axes of the conventional cell."]}, "run_times": {"relaxation_and_ground_state": ["The learned potential PET-MAD, first guess at the structure, which DFT may not use (76 atoms): 29 s on 4 vCPUs (Intel Xeon).", "r²SCAN+rVV10 single point, 2 runs (76 atoms, 16 k-points, spin-polarised): 20 to 21 s each on 16 vCPUs (AMD EPYC).", "r²SCAN+rVV10 relaxation, 4 runs (76 atoms): from 22 s (9 k-points, 8 steps) to 45 s (16 k-points, 14 steps) on 16 vCPUs (AMD EPYC), summing to 2.0 min.", "r²SCAN+rVV10 single point with band energies, 2 runs (76 atoms, 16 k-points): 17 s (bands at 24 k-points) and 42 s (bands at 47 k-points) on 16 vCPUs (AMD EPYC).", "Together these used 60 vCPU-minutes."]}}